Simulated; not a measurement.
{"formula": "Hg3MnS2F6", "space_group": "P-3m1", "property": "refractive index and optical absorption", "method": {"name": "r²SCAN+U+rVV10 by independent particles, moved to HSE06's gap, without excitons, local fields, phonons or spin–orbit coupling", "program": "dft", "known_error": "We have no test on magnets, and in our tests on 54 other crystals with direct gaps over 1.2 eV, it missed the refractive index measured below the gap by 3% on average."}, "notes": ["In a magnet one shift for all transitions is crude, and those within an ion's own shell, which colour many such crystals, are missing. Local fields would lower the index and the absorption most for light polarised perpendicular to its layers. In our tests on four layered semiconductors, that index less the one within the layers was 0.2 to 0.6 too high, so a large birefringence may be half the real one, and a small one many times too small or of the wrong sign. If p, d or f levels of Hg form a band edge, spin–orbit coupling mixes them, which can brighten a weak or forbidden transition, though not one that parity forbids.", "The onsets share the error of HSE06's gap. In our tests on 44 magnetic insulators of 3d metals, HSE06 missed the measured gap, mostly an edge of absorption, by 0.7 eV on average, and was usually too wide.", "The remaining notes are on the crystal's structure and ground state.", "In our tests on five chlorides and bromides, the gap in r²SCAN with a U was up to 1.5 eV too narrow. We have tested no fluoride, whose gap may be several eV too narrow.", "r²SCAN+U+rVV10 can choose the wrong magnetic order, or give one to a crystal that really has none."], "caution": "The crystal's structure or ground state is in some doubt; see the notes after the results.", "values": {"refractive_index_at_long_wavelengths": 2.03, "electronic_permittivity": 4.11, "refractive_index_at_589_nm": 2.09, "refractive_index_at_589_nm_by_polarisation": {"across c": 2.16, "along c": 1.93}, "birefringence_at_long_wavelengths": 0.207, "birefringence_at_589_nm": 0.232, "abbe_number": 23, "onset_of_direct_absorption_at_1_per_μm_eV": 4.86, "onset_above_band_gap_eV": 0.59, "onset_of_direct_absorption_at_10_per_μm_eV": 5.03, "direct_absorption_at_589_nm_per_μm": 0, "efficiency_of_an_ideal_solar_cell_0.5_μm_thick_by_direct_absorption_percent": 0.0}, "structure": {"cell": {"a": 7.409, "c": 4.459}, "sites": [["Hg", "3e", 0.5, 0, 0], ["Mn", "1b", 0, 0, 0.5], ["S", "2d", "1/3", "2/3", 0.2255], ["F", "6i", 0.1168, 0.8832, 0.2721]], "relaxed_in": "r²SCAN+U+rVV10 (U = 1.7 eV on Mn)", "starting_structure": "a calculated one, made by putting other elements into a structure from the Materials Project or the Crystallography Open Database and relaxing it with the learned potential PET-OMat"}, "ground_state": {"method": "r²SCAN+U+rVV10", "program": "dft", "energy_above_hull_meV_per_atom": 50, "magnetic_order": "ferromagnetic", "kind_of_order_is_decided_in_this_method": false}, "notes_on_the_results": {"notes": ["Every transition is moved up by 1.30 eV, which makes the least direct gap 4.58 eV, as in HSE06. The band gap in HSE06 is 4.27 eV, and without phonons nothing is absorbed between the two.", "The transition across r²SCAN+U+rVV10's least direct gap, at Γ, is forbidden or nearly so: its Kane energy 2|p|²/m is under 0.01 eV. The first transition at that point whose mean Kane energy is 1 eV or more lies 0.73 eV higher.", "The polarisations' onsets lie close together: their spread, from where one reaches 1 per μm to where all do, is 0.02 eV.", "Up to 12 eV, the mean ε₂, smoothed by 0.1 eV, has a peak of 7.5 at 6.0 eV.", "The remaining notes are on the crystal's structure and ground state.", "The magnetic order is undecided, since the lowest states are too close to rank with confidence.", "The gap depends on the order: in r²SCAN+U+rVV10 and on the same k-points, another state, with opposed spins and no net moment, has a gap that is 0.13 eV wider."]}, "run_times": {"this_property": ["HSE06 single point with band energies (12 atoms, 36 k-points, bands at 5 k-points, spin-polarised): 65 s on 16 vCPUs (Intel Xeon).", "r²SCAN+U+rVV10 single point with independent-particle optics (12 atoms, 250 k-points, 114 bands, k·p interpolation between the k-points, spin-polarised): 31 s on 16 vCPUs (Intel Xeon).", "r²SCAN+U+rVV10 single point with independent-particle optics (12 atoms, 250 k-points, 1 k-point for the optics, 27 empty bands, spin-polarised): 32 s on 16 vCPUs (Intel Xeon).", "Together these used 34 vCPU-minutes."]}}